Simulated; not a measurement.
{"formula": "CdSnAs2", "space_group": "I-42d", "property": "the elastic constants, and the bulk, shear and Young's moduli, in HSE06", "method": {"name": "small strains in HSE06, starting from the crystal as relaxed in HSE06", "program": "dft", "run_in": "HSE06", "as_run": ["The DFT code strained the relaxed crystal in HSE06. Its stresses are corrected for a coarse k-mesh by runs of r²SCAN. r²SCAN has next to no gap there, so that correction is rough."], "in_general": "The crystal is relaxed in HSE06, with D3 dispersion if its ground state is in HSE06+D3 or has layers, chains or molecules, and strained slightly along each independent direction, in its magnetic order. Each cell's atoms are relaxed on a coarse k-mesh, and r²SCAN's change of stress on a fine one corrects for that, except in magnetic, correlated or nearly gapless insulators. The moduli are Hill's means at 0 K. The DFT code relaxes the crystal and each strained cell's atoms, and gives the stresses. Our own scripts combine them and fit the constants."}, "caution": "Some of these results are doubtful; see the notes after them.", "values": {"bulk_modulus_in_HSE06_in_GPa": 55, "shear_modulus_in_HSE06_in_GPa": 27, "Young's_modulus_in_HSE06_in_GPa": 69}, "structure": {"cell": {"a": 6.145, "c": 12.025}, "sites": [["Cd", "4a", 0, 0, 0], ["Sn", "4b", 0, 0, 0.5], ["As", "8d", 0.2558, 0.25, 0.125]], "relaxed_in": "HSE06", "starting_structure": "a calculated one from the Materials Project"}, "notes_on_the_results": {"notes": ["The DFT code strained the relaxed crystal in HSE06. Its stresses are corrected for a coarse k-mesh by runs of r²SCAN. r²SCAN has next to no gap there, so that correction is rough.", "Elastic constants in GPa (atoms relaxed under strains of about 2%, x along a and y in the plane of a and b): C₁₁ = 78.8, C₁₂ = 42.8, C₁₃ = 43.4, C₃₃ = 77.0, C₄₄ = 36.3, C₆₆ = 35.0.", "A polycrystal, by Hill's mean: bulk modulus 54.9 GPa, shear modulus 26.9 GPa, Young's modulus 69.3 GPa, Poisson's ratio 0.29.", "With 147 k-points on the coarse mesh in place of 75, the bulk and shear moduli are 55.1 and 26.8 GPa, and single strains' stiffnesses move by up to 1%.", "Held at the hybrid's lattice and not its own, and with its atoms relaxed, r²SCAN gives a bulk modulus of 55.1 GPa and a shear modulus of 25.7 GPa."], "on_the_method": {"caveats": ["With 147 k-points on the coarse mesh in place of 75, the bulk and shear moduli are 55.1 and 26.8 GPa, and single strains' stiffnesses move by up to 1%."]}}, "run_times": {"this_calculation": ["r²SCAN relaxation in a fixed cell for the elastic constants, 5 runs (8 atoms, 11×11×11 k-mesh): from 44 s (3 steps) to 3.5 min (6 steps) on 16 vCPUs (AMD EPYC), summing to 12 min.", "HSE06 relaxation in a fixed cell for the elastic constants, 4 runs (8 atoms, 75 k-points): from 3.0 min to 10 min (both of those: 3 steps) on 16 vCPUs (AMD EPYC), summing to 23 min.", "r²SCAN single point for the elastic constants, 8 runs (8 atoms): from 14 s (75 k-points) to 40 s (147 k-points) on 4 vCPUs, summing to 3.3 min.", "r²SCAN single point for the elastic constants, 4 runs (8 atoms, 11×11×11 k-mesh): 15 to 36 s each on 16 vCPUs, summing to 1.9 min.", "HSE06 single point for the elastic constants, 4 runs (8 atoms, 147 k-points): 3.9 min to 3.8 h each on 16 vCPUs, summing to 4.1 h.", "Together these used 76 vCPU-hours."]}}